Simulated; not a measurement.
{"formula": "Sr2YCu3O6", "space_group": "P4/mmm", "property": "orbital make-up of the electronic states", "method": {"name": "r²SCAN+U (U = 3 eV on Cu), with Löwdin's projections of the states", "program": "our DFT code", "known_error": "In our tests on eleven compounds of Cr to Ni, VASP's U, which acts on other orbitals than our DFT code's, gave the d states 1 to 9 points more of the valence edge, in one made the lowest empty state another band's, and moved the d states' centre up by up to 0.4 eV and the anion's p down by up to 0.6 in the five where those were compared, while another choice of orbitals often changes a share by 10 to 60% of itself."}, "notes": ["Our DFT code projects the states on free atoms' orbitals, made orthogonal by Löwdin's method, and our own script averages over energy, so counts and shares are approximate.", "A shell's centre is the mean energy of the middle 80% of its filled states, over all its element's atoms, and its marks are the means around their 10% and 90% points. Its count includes its share of the bonds, so a formally empty shell has one too.", "What a shell has below the lowest energy that is counted, as in the 2s bands of N, O and F, is left out, so its count can be short.", "Energies are from the valence-band top, and states are counted down to −12 eV. A shell may have gaps between its marks, so its centre is a mean and needn't be a level. Weight in a distant band can pull a mark far out, and the centre too.", "The U lowers the filled states of the shell that it acts on and raises the empty ones, so these figures depend on its size.", "The shares of the highest filled and the lowest empty state are means over any states that are degenerate with them. Those within 0.3 eV can differ, since a flatter band nearby can outweigh that state.", "The rest of the states lies in shells that aren't named, such as most elements' outer s, or in no orbital, as between the atoms. Most metals' empty p shells aren't projected on, so their neighbours' counts and shares take in part of that weight.", "The empty d shell of Sr is projected on for the shares, and not for the counts.", "The d shells of Sr and Y are wide enough to take in part of the neighbours' states, so their weight in the filled states can be too high.", "The remaining notes are on the crystal's structure and ground state.", "In our tests on ten oxides and oxychlorides of divalent Cu, the gap in r²SCAN with a U missed measured ones by 0.4 eV on average, and was from 1.0 too narrow to 0.4 too wide.", "r²SCAN+U can choose the wrong magnetic order, or give one to a crystal that really has none."], "caution": "The crystal's structure or ground state is in some doubt; see the notes after the results.", "structure": {"cell": {"a": 3.792, "c": 11.526}, "sites": [["Sr", "2g", 0, 0, 0.3007], ["Y", "1a", 0, 0, 0], ["Cu", "1d", 0.5, 0.5, 0.5], ["Cu", "2h", 0.5, 0.5, 0.1453], ["O", "2h", 0.5, 0.5, 0.3431], ["O", "4i", 0, 0.5, 0.1258]], "relaxed_in": "r²SCAN+U (U = 3 eV on Cu)", "starting_structure": "a calculated one from the Alexandria database"}, "values": {"filled_shells": {"Y 4d": {"electrons_per_atom": 1.2, "centre_eV": -3.6, "lower_mark_eV": -5.9, "upper_mark_eV": -1.7}, "Cu 3d": {"electrons_per_atom": 9.3, "centre_eV": -3.27, "lower_mark_eV": -5.5, "upper_mark_eV": -1.0}, "O 2p": {"electrons_per_atom": 5.2, "centre_eV": -2.77, "lower_mark_eV": -5.5, "upper_mark_eV": -0.7}}, "shares_within_0.3_eV_of_the_valence_band_top_percent": {"O 2p": 61, "Cu 3d": 34, "Sr 4d": 2, "the rest": 3}, "shares_within_0.3_eV_of_the_conduction_band_bottom_percent": {"Cu 3d": 67, "O 2p": 18, "Y 4d": 1, "the rest": 14}, "shares_of_the_highest_filled_state_percent": {"O 2p": 69, "Cu 3d": 27, "Sr 4d": 1, "the rest": 3}, "shares_of_the_lowest_empty_state_percent": {"Cu 3d": 69, "O 2p": 14, "Y 4d": 1, "the rest": 16}}, "ground_state": {"method": "r²SCAN+U", "program": "our DFT code", "energy_above_hull_meV_per_atom": 33, "magnetic_order": "antiferromagnetic"}, "notes_on_the_results": {"notes": ["The remaining notes are on the crystal's structure and ground state.", "The electrons with a U may settle in several states, and this is the lowest that a search found in this cell."]}, "run_times": {"this_property": ["Our DFT code, r²SCAN+U single point with density of states, 2 runs (24 atoms, 75 k-points, 605-point k-mesh for the density of states, spin-polarised): 36 to 37 s each on 16 vCPUs (AMD EPYC).", "Of these, the runs added for the analysis of the shells (methods run: r²SCAN+U) used 9.6 vCPU-minutes.", "Of these, the runs added for the analysis of the band edges (methods run: r²SCAN+U) used 9.9 vCPU-minutes.", "A calculation may also rest on runs that weren't added for it."]}}